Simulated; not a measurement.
{"formula": "AgNi(SO4)2", "space_group": "P-1", "property": "Bader charges", "method": {"name": "r²SCAN+U (U = 2.4 eV on Ni), with Bader's analysis of the density", "program": "our DFT code", "known_error": "In our tests on over 100 crystals, our DFT code's and VASP's mean charges of an element differed by 0.01 e in the median, and by about 0.3 e at most, in perchlorates, where our DFT code's match a calculation with all the electrons."}, "notes": ["Sites are numbered by element in the order of the structure's list, and are given only where an element's atoms differ by 0.05 e or more.", "A Bader charge is not an oxidation state: in a salt it's usually smaller, and in an alloy it also counts how the atoms share the space.", "Our own script averages the atoms' charges, and gives any maximum of the density on a bond between two like atoms of a non-metal or metalloid to those atoms.", "The remaining notes are on the crystal's structure and ground state.", "In our tests on oxides of divalent Mn or Ni, the gap in r²SCAN with a U was mostly too narrow, by up to 1.8 eV.", "r²SCAN+U can choose the wrong magnetic order, or give one to a crystal that really has none."], "caution": "The crystal's structure or ground state is in some doubt; see the notes after the results.", "values": {"mean_charges_e": {"Ag": 1.07, "Ni": 1.5, "S": 4.08, "O": -1.34}, "charges_of_unlike_sites_e": {"O1": -1.36, "O2": -1.39, "O3": -1.34, "O4": -1.22, "O5": -1.4, "O6": -1.26, "O7": -1.37, "O8": -1.38}, "mean_basin_volumes_Å3": {"Ag": 19.5, "Ni": 8.8, "S": 3.5, "O": 14.3}}, "structure": {"cell": {"a": 4.805, "b": 8.268, "c": 8.412, "alpha": 114.94, "beta": 96.77, "gamma": 91.2}, "sites": [["Ag", "2i", 0.1608, 0.2052, 0.0074], ["Ni", "2i", 0.2219, 0.7236, 0.4522], ["S", "2i", 0.2369, 0.028, 0.306], ["S", "2i", 0.3283, 0.5335, 0.742], ["O", "2i", 0.0239, 0.4976, 0.745], ["O", "2i", 0.0943, 0.1877, 0.3985], ["O", "2i", 0.0984, 0.8644, 0.3033], ["O", "2i", 0.1979, 0.9889, 0.1095], ["O", "2i", 0.3696, 0.6192, 0.6258], ["O", "2i", 0.4392, 0.6613, 0.9298], ["O", "2i", 0.4616, 0.9509, 0.6339], ["O", "2i", 0.47, 0.3676, 0.6956]], "relaxed_in": "r²SCAN+U (U = 2.4 eV on Ni)", "starting_structure": "a calculated one from the Alexandria database"}, "ground_state": {"method": "r²SCAN+U", "program": "our DFT code", "energy_above_hull_meV_per_atom": 44, "magnetic_order": "antiferromagnetic"}, "notes_on_the_results": {"notes": ["The remaining notes are on the crystal's structure and ground state.", "The crystal's relaxation began in space group R-3 with 12 atoms in the primitive cell, and didn't keep that symmetry.", "The crystal lies 44 meV per atom above another structure of this formula, one from our own calculations in space group P-1 too but with its atoms arranged differently.", "Against the structure on which the magnetic orders were first compared, the lowest one's relaxation shifts atoms by up to 0.64 Å."]}, "run_times": {"this_property": ["Our DFT code, r²SCAN+U single point with Bader charges (48 atoms, 192 k-points, spin-polarised): 3.4 min on 32 vCPUs (AMD EPYC)."]}}